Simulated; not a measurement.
{"formula": "BaCaBi4O8", "space_group": "R3m", "property": "band gap", "method": {"name": "HSE06, without phonons or spin–orbit coupling, but for the values that name the coupling", "program": "dft", "known_error": "In our tests on 56 compounds of Tl, Pb or Bi, HSE06 without spin–orbit coupling missed the measured gap by 0.5 eV on average, and was usually too wide."}, "notes": ["The change that spin–orbit coupling makes to the gap is from HSE06 made self-consistent with it.", "In our tests on 16 gaps under 4 eV, HSE06 with the coupling was 0.2 eV narrower than measured on average, and it can be 1 eV narrower in an ionic crystal.", "Coordinates of k are in the reciprocal axes of the conventional cell."], "structure": {"cell": {"a": 7.097, "c": 17.643}, "sites": [["Ba", "3a", 0, 0, 0], ["Ca", "3a", 0, 0, 0.3725], ["Bi", "3a", 0, 0, 0.7525], ["Bi", "9b", 0.1649, 0.8351, 0.2084], ["O", "3a", 0, 0, 0.1453], ["O", "3a", 0, 0, 0.6288], ["O", "9b", 0.1555, 0.8445, 0.4518], ["O", "9b", 0.191, 0.809, 0.9438]], "relaxed_in": "r²SCAN", "starting_structure": "a calculated one from the Alexandria database"}, "values": {"band_gap_eV": 2.1, "gap_type": "indirect", "valence_top_at": "zone-boundary point k = (0.5, 0, 0.5)", "conduction_bottom_at": "Γ", "least_direct_gap_eV": 2.62, "least_direct_gap_at": "Γ", "band_gap_with_spin_orbit_eV": 1.73, "least_direct_gap_with_spin_orbit_eV": 2.22}, "ground_state": {"method": "r²SCAN", "program": "dft", "energy_above_hull_meV_per_atom": 129, "band_gap_eV": 1.59, "band_gap_with_spin_orbit_eV": 1.25, "magnetic_order": "none"}, "run_times": {"this_property": ["HSE06 single point with band energies, 2 runs (14 atoms, bands at 2 k-points): 22 s (16 k-points) and 35 s (50 k-points) on 16 vCPUs (AMD EPYC).", "HSE06+SOC single point with band energies (14 atoms, 16 k-points, bands at 2 k-points): 2.6 min on 16 vCPUs (AMD EPYC).", "Together these used 56 vCPU-minutes."]}}